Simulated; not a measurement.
{"formula": "Na3PS4", "space_group": "P-42_1c", "property": "refractive index and optical absorption", "method": {"name": "r²SCAN by independent particles, moved to HSE06's gap, without excitons, local fields, phonons or spin–orbit coupling", "program": "dft", "known_error": "In our tests on 54 crystals with direct gaps over 1.2 eV, it missed the refractive index measured below the gap by 3% on average, while Abbe numbers were about a quarter too high, and absorption near the edge was often only half the measured."}, "notes": ["The onsets share the error of HSE06's gap. In our tests on 150 semiconductors to which it gave 1 to 4 eV, HSE06 missed the measured gap by 0.3 eV on average, and was up to about 1 eV too narrow in ionic ones.", "The remaining notes are on the crystal's structure and ground state.", "The gap in r²SCAN is typically 20 to 30% too narrow, by our tests."], "structure": {"cell": {"a": 6.925, "c": 7.114}, "sites": [["Na", "2a", 0, 0, 0], ["Na", "4d", 0, 0.5, 0.0844], ["P", "2b", 0, 0, 0.5], ["S", "8e", 0.151, 0.1914, 0.3349]], "relaxed_in": "r²SCAN", "starting_structure": "a measured one from the Crystallography Open Database"}, "values": {"refractive_index_at_long_wavelengths": 2.03, "electronic_permittivity": 4.12, "refractive_index_at_589_nm": 2.09, "refractive_index_at_589_nm_by_polarisation": {"across c": 2.1, "along c": 2.09}, "birefringence_at_long_wavelengths": 0.01, "birefringence_at_589_nm": 0.011, "abbe_number": 23, "onset_of_direct_absorption_at_1_per_μm_eV": 4.41, "onset_above_band_gap_eV": 1.03, "onset_of_direct_absorption_at_10_per_μm_eV": 5.23, "direct_absorption_at_589_nm_per_μm": 0, "efficiency_of_an_ideal_solar_cell_0.5_μm_thick_by_direct_absorption_percent": 0.0}, "ground_state": {"method": "r²SCAN", "program": "dft", "energy_above_hull_meV_per_atom": 0, "magnetic_order": "none"}, "notes_on_the_results": {"notes": ["Every transition is moved up by 0.70 eV, which makes the least direct gap 3.38 eV, as in HSE06. That is also its band gap.", "The transition across r²SCAN's least direct gap, at Γ, is forbidden or nearly so: its Kane energy 2|p|²/m is under 0.01 eV. The first transition at that point whose mean Kane energy is 1 eV or more lies 1.93 eV higher.", "Direct absorption that is under 1 per μm, but can still matter in a thick piece, begins at the least direct gap of 3.38 eV.", "The polarisations' onsets lie close together: their spread, from where one reaches 1 per μm to where all do, is 0.03 eV.", "Up to 10 eV, the mean ε₂, smoothed, has peaks of 7.3 at 5.7 eV, 7.2 at 6.9 eV, 8.3 at 8.7 eV and 6.8 at 9.7 eV.", "The remaining notes are on the crystal's structure and ground state.", "An estimate puts this formula's other structure higher. It rests on a stored DFT result in the DFT code's r²SCAN+rVV10, shifted by a fit to the scale of the DFT code's r²SCAN. Only the shift depends on a structure that a learned potential relaxed."]}, "run_times": {"this_property": ["HSE06 single point (16 atoms, 32 k-points): 23 s on 16 vCPUs (AMD EPYC).", "r²SCAN single point with independent-particle optics, 2 runs (16 atoms, 48 k-points): 16 s (1 k-point for the optics, 30 empty bands) and 2.3 min (65 empty bands) on 4 vCPUs (AMD EPYC).", "Together these used 17 vCPU-minutes."]}}